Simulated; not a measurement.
{"material": "Fd-3m TiW(100) [bcc (100)] on Pm-3m SrTl(100)", "family": "joints between two conductors", "design": {"substrate": "SrTl", "film": "TiW", "fit": 1}, "method": "One abrupt interface between two stoichiometric slabs in vacuum, at 0 K, with the film strained to the substrate. Indices are on the axes of each space group's standard setting. Each crystal was relaxed beforehand in r²SCAN+rVV10 in VASP. The learned potential PET-MAD ranked its faces and endings, and with D3 chose the arrangement, and but for magnetic metals and some other magnets set the film's thinning and inner displacements and each slab's far face, which DFT holds as they are. r²SCAN+rVV10 in our DFT code (PAW, 480 eV, dipole correction) relaxed up to 6 Å on each side of the interface, and the same atoms of each slab alone, for up to three pairs of endings. The values are those of the pair with the highest work of separation less the cost of its two cuts, which is the potential's less what the bare slabs gain in DFT.", "check_against_measurements": {"summary": "The works were compared with published values for 30 pairs. The 6 pairs of solid elements, whose values rest on estimated surface energies, were 0.27 J/m² off (root mean square), but the 24 of a metal on a carbide, nitride or boride, mostly measured as liquid drops and then raised by 28% (the median by which the solid metals' calculated surface energies exceed their liquids' measured surface tensions), were 1.3 J/m² too high on average, and their differences hardly beat predicting none (1.15 against 1.26 J/m²). The work functions of 41 faces, nearly all of elements, were 0.31 eV off, and 0.11 eV too low on average. Works between other compounds, and the distance, are unchecked. About a fifth of the library was added after this comparison: most of its magnets, ordered alloys and semimetals, every crystal of over 24 atoms, and those with Pr, Nd or a noble gas.", "properties": {"work of separation": {"bar": "missed, with an error in a change of 1.18 J/m², against a bar of 0.45 and 1.44 for predicting no change", "least_change_taken_as_resolved": "1.45 J/m²"}, "contact potential": {"bar": "missed, with an error in a change of 0.41 eV, against a bar of 0.30 and 0.82 for predicting no change", "least_change_taken_as_resolved": "0.45 eV"}}}, "warnings": ["TiW is a small ordered cell, which stands for a crystal whose mixed atoms are usually disordered.", "Nothing tests how far the two crystals would react in time, or whether this interface could be grown. Other faces, endings or oxygen contents can give very different values."], "caution": "Some of these results are doubtful; see the notes after them.", "substrate": {"formula": "SrTl", "space_group": "Pm-3m", "lattice_lengths_A": [4.033, 4.033, 4.033], "face": "(100)", "cells_in_the_ending": 1, "outer_planes_before_relaxing": "Tl, Sr at 2.0 Å", "on_the_relaxed_bare_face": "each element's outermost atom lies at a depth of 0.0 Å for Tl and 2.1 Å for Sr", "bare_work_function_eV": 3.94}, "film": {"formula": "TiW", "space_group": "Fd-3m", "lattice_lengths_A": [6.341, 6.341, 6.341], "face": "(100)", "cells_in_the_ending": 1, "outer_planes_before_relaxing": "TiW, TiW at 1.6 Å", "on_the_relaxed_bare_face": "each element's outermost atom lies at a depth of 0.0 Å for Ti and 0.3 Å for W", "note": "The lattice lengths are the unstrained crystal's, and the bare levels the strained film's.", "bare_work_function_eV": 3.8}, "fit": "4 cells of TiW(100) on 5 of SrTl(100), with [01-1] along [012], in 81.3 Å² and 94 atoms; the film is strained by +0.6% and +0.6% in the plane and −0.7% along its normal", "values": {"work_of_separation_J_per_m2": 2.33, "shortest_distance_across_A": 2.8, "contact_potential_eV": -0.13}, "standard_errors": {}, "definitions": {"work_of_separation_J_per_m2": "The energy to part the interface into two relaxed slabs, with the film still strained.", "shortest_distance_across_A": "The shortest distance between an atom of the substrate and one of the film.", "contact_potential_eV": "The film's work function less the substrate's, on the bare faces that join."}, "search": ["the learned potential PET-MAD, with D3's dispersion, relaxed 32 placings of 2 pairs of endings, and has a work of separation of 2.52 J/m² for this one", "SrTl ends, before relaxing and in one cell of its face, in Tl, Sr at 2.0 Å", "TiW ends, before relaxing and in one cell of its face, in TiW, TiW at 1.6 Å", "TiW's indices are on its ordered cell's axes, and its (100) is the (100) face of its parent bcc"], "other_endings": ["in the same DFT with SrTl ending in Sr, Tl at 2.0 Å, which ranks 1.10 J/m² behind: contact potential +1.13 eV and work of separation 1.26 J/m², with a bare work function of 2.67 eV for SrTl and Ti–Sr nearest across (its joined cell's furthest atom, of W, moved 0.42 Å)"], "bonding": "shortest distance across 2.80 Å (Ti–Tl, the film's atom first); contacts within 1.17 times their covalent radii and 0.7 Å of both atoms' shortest: Ti–Tl 14.8 per nm² at 2.80–3.21 Å, W–Tl 12.3 per nm² at 2.85–3.38 Å", "structure": {"cell_A": [[4.033, 8.066, 0.0], [-8.066, 4.033, 0.0], [0.0, 0.0, 36.0]], "symbols": "Sr Tl Sr Tl Sr Tl Sr Tl Sr Tl Sr Tl Sr Tl Sr Tl Sr Tl Sr Tl Sr Tl Sr Tl Sr Tl Sr Tl Sr Tl Ti W Ti W Ti W Ti W Ti W Ti W Ti W Ti W Ti W Ti W Ti W Ti W Ti W Ti W Ti W Ti W Ti W Ti W Ti W Ti W Ti W Ti W Ti W Ti W Ti W Ti W Ti W Ti W Ti W Ti W Ti W Ti W", "substrate_atoms": 30, "positions_from_the_learned_potential_A": [[-4.03, 4.03, 6.57], [-2.01, 6.05, 8.41], [-4.03, 4.03, 10.54], [-2.01, 6.07, 12.48], [-4.01, 4.04, 14.88], [-1.72, 5.47, 16.56], [-4.03, 8.06, 6.57], [-2.01, 10.08, 8.41], [-4.03, 8.07, 10.54], [-1.97, 10.22, 12.62], [-4.13, 8.04, 14.17], [-2.72, 8.44, 16.91], [-4.03, 12.1, 6.57], [-6.05, 6.05, 8.41], [-8.07, 4.03, 10.54], [-6.12, 5.77, 12.65], [-3.82, 11.68, 15.25], [-6.04, 6.61, 16.28], [0.0, 4.03, 6.57], [2.02, 6.05, 8.41], [0.0, 4.03, 10.54], [1.99, 6.38, 12.69], [0.0, 4.04, 14.19], [1.55, 6.0, 16.4], [0.0, 8.06, 6.57], [-2.01, 2.02, 8.41], [0.0, 8.07, 10.54], [-1.99, 1.8, 12.67], [-0.09, 8.27, 14.89], [-1.21, 2.14, 16.59], [-3.84, 11.28, 29.43], [-0.81, 2.21, 29.18], [-6.87, 5.23, 27.87], [2.21, 8.26, 27.85], [-0.82, 2.21, 26.28], [-3.84, 11.28, 26.24], [2.21, 8.26, 24.69], [-6.86, 5.23, 24.69], [-3.85, 11.28, 23.13], [-0.82, 2.21, 23.13], [-6.92, 5.23, 21.54], [2.21, 8.26, 21.56], [-0.86, 2.2, 19.91], [-3.86, 11.24, 19.96], [2.13, 8.12, 18.37], [-6.95, 5.17, 18.59], [-5.86, 7.24, 29.43], [1.2, 6.24, 29.18], [-4.85, 9.26, 27.87], [0.19, 4.22, 27.85], [1.2, 6.24, 26.28], [-5.86, 7.25, 26.24], [0.19, 4.22, 24.69], [-4.85, 9.26, 24.69], [-5.86, 7.24, 23.13], [1.2, 6.23, 23.13], [-4.83, 9.25, 21.52], [0.18, 4.2, 21.54], [1.22, 6.2, 20.0], [-5.87, 7.21, 19.98], [0.28, 4.15, 18.34], [-4.87, 9.19, 18.59], [0.19, 9.26, 29.43], [-4.85, 4.22, 29.18], [-2.83, 3.21, 27.87], [-1.82, 10.27, 27.85], [-4.85, 4.22, 26.28], [0.19, 9.26, 26.24], [-1.82, 10.27, 24.69], [-2.83, 3.21, 24.69], [0.2, 9.27, 23.13], [-4.85, 4.23, 23.13], [-2.8, 3.23, 21.54], [-1.83, 10.26, 21.57], [-4.86, 4.25, 20.08], [0.21, 9.31, 20.0], [-1.63, 10.58, 18.34], [-2.93, 3.33, 18.56], [-1.82, 5.23, 29.43], [-2.83, 8.26, 29.18], [-0.82, 7.25, 27.87], [-3.84, 6.24, 27.85], [-2.83, 8.26, 26.28], [-1.82, 5.23, 26.24], [-3.84, 6.24, 24.69], [-0.81, 7.25, 24.69], [-1.82, 5.24, 23.12], [-2.83, 8.25, 23.12], [-0.82, 7.26, 21.52], [-3.82, 6.26, 21.55], [-2.79, 8.26, 19.91], [-1.8, 5.26, 19.93], [-3.99, 6.07, 18.31], [-0.66, 7.31, 18.6]], "relaxed_positions_A": [[-4.03, 4.03, 6.57], [-2.01, 6.05, 8.41], [-4.03, 4.03, 10.54], [-2.01, 6.08, 12.43], [-3.98, 4.08, 14.75], [-1.71, 5.44, 16.65], [-4.03, 8.06, 6.57], [-2.01, 10.08, 8.41], [-4.03, 8.07, 10.54], [-1.97, 10.22, 12.58], [-4.14, 8.04, 14.12], [-2.72, 8.43, 16.88], [-4.03, 12.1, 6.57], [-6.05, 6.05, 8.41], [-8.07, 4.03, 10.54], [-6.15, 5.8, 12.6], [-3.84, 11.7, 15.16], [-6.07, 6.62, 16.29], [0.0, 4.03, 6.57], [2.02, 6.05, 8.41], [0.0, 4.03, 10.54], [2.01, 6.34, 12.64], [-0.04, 4.04, 14.13], [1.54, 5.97, 16.38], [0.0, 8.06, 6.57], [-2.01, 2.02, 8.41], [0.0, 8.07, 10.54], [-2.02, 1.85, 12.59], [-0.09, 8.25, 14.77], [-1.12, 2.14, 16.67], [-3.82, 11.27, 29.42], [-0.8, 2.2, 29.18], [-6.85, 5.23, 27.86], [2.23, 8.25, 27.84], [-0.8, 2.2, 26.27], [-3.82, 11.28, 26.24], [2.23, 8.25, 24.68], [-6.85, 5.23, 24.68], [-3.84, 11.27, 23.14], [-0.81, 2.2, 23.14], [-6.89, 5.22, 21.51], [2.23, 8.26, 21.55], [-0.85, 2.18, 19.87], [-3.84, 11.22, 19.98], [2.13, 8.07, 18.36], [-6.9, 5.12, 18.61], [-5.84, 7.24, 29.42], [1.22, 6.24, 29.18], [-4.83, 9.26, 27.86], [0.21, 4.22, 27.84], [1.22, 6.24, 26.27], [-5.84, 7.24, 26.24], [0.21, 4.22, 24.68], [-4.83, 9.26, 24.68], [-5.84, 7.24, 23.13], [1.22, 6.24, 23.15], [-4.8, 9.24, 21.51], [0.2, 4.2, 21.51], [1.23, 6.2, 20.01], [-5.84, 7.21, 19.99], [0.33, 4.2, 18.4], [-4.86, 9.24, 18.58], [0.21, 9.26, 29.42], [-4.83, 4.22, 29.18], [-2.82, 3.21, 27.86], [-1.81, 10.27, 27.84], [-4.83, 4.22, 26.27], [0.21, 9.26, 26.24], [-1.81, 10.27, 24.68], [-2.82, 3.21, 24.68], [0.21, 9.26, 23.13], [-4.83, 4.22, 23.15], [-2.79, 3.23, 21.52], [-1.82, 10.25, 21.56], [-4.84, 4.23, 20.06], [0.23, 9.3, 20.01], [-1.64, 10.53, 18.37], [-2.94, 3.29, 18.56], [-1.81, 5.23, 29.42], [-2.81, 8.25, 29.18], [-0.8, 7.24, 27.86], [-3.82, 6.24, 27.84], [-2.82, 8.25, 26.27], [-1.81, 5.23, 26.24], [-3.82, 6.24, 24.68], [-0.8, 7.24, 24.68], [-1.8, 5.23, 23.12], [-2.81, 8.25, 23.14], [-0.81, 7.24, 21.51], [-3.81, 6.24, 21.51], [-2.77, 8.24, 19.88], [-1.8, 5.26, 19.93], [-4.03, 6.04, 18.3], [-0.63, 7.35, 18.58]], "largest_force_eV_per_A": 0.036}, "notes_on_the_results": {"warnings": ["The joined cell has rearranged, moving an atom of Tl in SrTl by 1.8 Å, and another search could end elsewhere.", "In the joined cell, through much of the slab of SrTl, some distances between neighbours have changed by about 0.5 Å beyond any strain, so it may no longer have the structure that is named."]}, "run_times": ["structure search with the learned potential PET-MAD and D3 (94 atoms): 109 s on 16 vCPUs (Intel Xeon).", "r²SCAN+rVV10 relaxation of a slab in our DFT code, 2 runs (30 to 94 atoms): 95 to 832 s each on 16 vCPUs (AMD EPYC, Intel Xeon).", "r²SCAN+rVV10 single point of a slab in our DFT code, 3 runs (30 to 94 atoms): 100 to 681 s each on 16 vCPUs (AMD EPYC, Intel Xeon).", "r²SCAN+rVV10 relaxation of a slab in our DFT code (30 atoms): 110 s on 16 vCPUs (Intel Xeon).", "r²SCAN+rVV10 relaxation of a slab in our DFT code, 2 runs (64 to 94 atoms): 64 to 312 s each on 16 vCPUs (Intel Xeon).", "r²SCAN+rVV10 single point of a slab in our DFT code, 2 runs (64 to 94 atoms): 29 to 154 s each on 16 vCPUs (AMD EPYC)."]}